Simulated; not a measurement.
{"formula": "In2Se2S", "space_group": "C2/m", "property": "one free layer's structure and bands, and the energy to peel it off the crystal", "method": {"name": "r²SCAN+rVV10, with HSE06 for the gap that is marked so", "program": "dft", "known_error": "In our tests its exfoliation energies lay within the wide scatter of measurements for three crystals and 35% under the one measurement for a fourth, the gaps of 11 monolayers were on average a fifth narrower than tunnelling spectra give on a substrate (which itself narrows them), and the ionisation energies of three dichalcogenides were within 0.15 eV of the usual values on a substrate, so that with the narrow gaps their affinities came out 0.4 to 0.6 eV too large, while wide-gap BN's ionisation energy was 1.5 eV too small. Those tests were all without HSE06."}, "notes": ["X lies along the layer's a, and Y along its b.", "The layer's values leave out spin–orbit coupling.", "The shortest contact between the crystal's layers is Se–Se.", "The layer was relaxed with about 14 Å of vacuum between its images, keeping its symmetry, and wasn't tested for distortions or unstable vibrations. Its cell is converged to about 0.3% by its stress, with any steps made between relaxations in fixed cells.", "The space group and the ground state are the bulk crystal's, as are the sizes of the errors in the later notes, though their warnings about the method hold for the layer too.", "The remaining notes are on the crystal's structure and ground state.", "The gap in r²SCAN+rVV10 is typically 20 to 30% too narrow, by our tests."], "caution": "Some of these results are doubtful; see the notes after them.", "structure": {"free_layer": {"layer_group_in_its_standard_setting": "p2_1/m11", "cell": {"a": 3.959, "b": 6.8, "gamma": 90.0}, "columns": ["element", "x", "y", "height_Å"], "atoms": [["In", 0.25, 0.9344, -2.611], ["In", 0.75, 0.4954, -1.73], ["In", 0.25, 0.5046, 1.73], ["In", 0.75, 0.0656, 2.611], ["Se", 0.75, 0.7639, -3.802], ["Se", 0.25, 0.3013, -3.004], ["Se", 0.75, 0.6987, 3.004], ["Se", 0.25, 0.2361, 3.802], ["S", 0.25, 0.7077, -0.573], ["S", 0.75, 0.2923, 0.573]], "relaxed_in": "r²SCAN+rVV10"}, "bulk_crystal": {"cell": {"a": 20.118, "b": 3.967, "c": 6.797, "beta": 88.14}, "sites": [["In", "4i", 0.1189, 0, 0.4444], ["In", "4i", 0.3357, 0, -0.0011], ["Se", "4i", 0.1009, 0, 0.8141], ["Se", "4i", 0.4396, 0, 0.7226], ["S", "4i", 0.2209, 0, 0.2099]], "relaxed_in": "r²SCAN+rVV10", "starting_structure": "a calculated one from the Alexandria database"}}, "values": {"exfoliation_energy_meV_per_Å2": 16.1, "exfoliation_energy_meV_per_atom": 43, "layer_band_gap_eV": 1.94, "layer_gap_is_direct": null, "layer_least_direct_gap_eV": 1.98, "layer_least_direct_gap_at": "a point 0.3 of the way from Γ to Y", "layer_band_gap_hse06_eV": 2.42, "layer_ionisation_energy_eV": 6.46, "layer_electron_affinity_eV": 4.52, "layer_magnetic_order": "none", "layer_thickness_between_outermost_nuclei_Å": 7.6, "layer_strain_when_freed_percent": {"least": -0.2, "greatest": 0.0}, "layer_spacing_in_the_crystal_Å": 10.05, "shortest_contact_between_layers_Å": 3.82}, "ground_state": {"method": "r²SCAN+rVV10", "program": "dft", "energy_above_hull_meV_per_atom": 45, "magnetic_order": "none"}, "notes_on_the_results": {"notes": ["The layer's gap comes out indirect, with its valence top at Γ and its conduction bottom at a point 0.4 of the way from Γ to Y, but by under 0.1 eV, too little for the method to settle.", "In HSE06, by the DFT code, at the same positions and without spin–orbit coupling, the layer's gap is 2.42 eV, direct or nearly so. The crystal's gap in HSE06 is 1.99 eV.", "The remaining notes are on the crystal's structure and ground state.", "The crystal's relaxation moved far from the starting structure."]}, "run_times": {"this_property": ["r²SCAN+rVV10 single point, 10 runs (10 atoms): from 9 s to 16 s (both of those: 72 k-points) on 4 vCPUs (AMD EPYC), summing to 2.2 min.", "r²SCAN+rVV10 relaxation in a fixed cell, 4 runs (10 atoms, 24 k-points, cell with vacuum): from 6 s (4 steps) to 10 s (5 steps) on 16 vCPUs (AMD EPYC), summing to 32 s.", "r²SCAN+rVV10 single point with band energies, 3 runs (10 atoms, 24 k-points, cell with vacuum): from 6 s (bands at 22 k-points) to 12 s (bands at 61 k-points) on 16 vCPUs (AMD EPYC), summing to 26 s.", "HSE06 single point with band energies (10 atoms, 18 k-points, bands at 6 k-points, cell with vacuum): 20 s on 32 vCPUs (AMD EPYC).", "HSE06 single point with band energies (10 atoms, 36 k-points, bands at 6 k-points): 36 s on 16 vCPUs (Intel Xeon).", "Together these used 45 vCPU-minutes."]}}